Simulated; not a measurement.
{"formula": "CuSe2O5", "space_group": "P2_1/c", "property": "orbital make-up of the electronic states", "method": {"name": "r²SCAN+U (U = 3 eV on Cu), with Löwdin's projections of the states", "program": "our DFT code", "known_error": "In our tests on eleven compounds of Cr to Ni, VASP's U, which acts on other orbitals than our DFT code's, gave the d states 1 to 9 points more of the valence edge, in one made the lowest empty state another band's, and moved the d states' centre up by up to 0.4 eV and the anion's p down by up to 0.6 in the five where those were compared, while another choice of orbitals often changes a share by 10 to 60% of itself."}, "notes": ["Our DFT code projects the states on free atoms' orbitals, made orthogonal by Löwdin's method, and our own script averages over energy, so counts and shares are approximate.", "A shell's centre is the mean energy of the middle 80% of its filled states, over all its element's atoms, and its marks are the means around their 10% and 90% points. Its count includes its share of the bonds, so a formally empty shell has one too.", "What a shell has below the lowest energy that is counted, as in the 2s bands of N, O and F, is left out, so its count can be short.", "Energies are from the valence-band top, and states are counted down to −12 eV. A shell may have gaps between its marks, so its centre is a mean and needn't be a level. Weight in a distant band can pull a mark far out, and the centre too.", "The U lowers the filled states of the shell that it acts on and raises the empty ones, so these figures depend on its size.", "The shares of the highest filled and the lowest empty state are means over any states that are degenerate with them. Those within 0.3 eV can differ, since a flatter band nearby can outweigh that state.", "The rest of the states lies in shells that aren't named, such as most elements' outer s, or in no orbital, as between the atoms. Most metals' empty p shells aren't projected on, so their neighbours' counts and shares take in part of that weight.", "These states are calculated without spin–orbit coupling, which would split Se 4p.", "The remaining notes are on the crystal's structure and ground state.", "In our tests on ten oxides and oxychlorides of divalent Cu, the gap in r²SCAN with a U missed measured ones by 0.4 eV on average, and was from 1.0 too narrow to 0.4 too wide.", "r²SCAN+U can choose the wrong magnetic order, or give one to a crystal that really has none."], "caution": "The crystal's structure or ground state is in some doubt; see the notes after the results.", "values": {"filled_shells": {"Cu 3d": {"electrons_per_atom": 9.2, "centre_eV": -3.15, "lower_mark_eV": -5.3, "upper_mark_eV": -1.2}, "Se 4p": {"electrons_per_atom": 2.1, "centre_eV": -4.94, "lower_mark_eV": -7.4, "upper_mark_eV": -1.4}, "O 2p": {"electrons_per_atom": 4.9, "centre_eV": -2.92, "lower_mark_eV": -6.8, "upper_mark_eV": -0.6}}, "shares_within_0.3_eV_of_the_valence_band_top_percent": {"O 2p": 74, "Cu 3d": 14, "Se 4p": 5, "the rest": 7}, "shares_within_0.3_eV_of_the_conduction_band_bottom_percent": {"Cu 3d": 66, "O 2p": 23, "Se 4p": 5, "the rest": 6}, "shares_of_the_highest_filled_state_percent": {"O 2p": 74, "Cu 3d": 9, "Se 4p": 7, "the rest": 10}, "shares_of_the_lowest_empty_state_percent": {"Cu 3d": 66, "O 2p": 22, "Se 4p": 6, "the rest": 6}}, "structure": {"cell": {"a": 7.023, "b": 8.85, "c": 7.583, "beta": 108.3}, "sites": [["Cu", "4e", 0.1705, 0.0173, 0.2033], ["Se", "4e", 0.1635, 0.6884, 0.0283], ["Se", "4e", 0.3827, 0.2053, 0.9304], ["O", "4e", 0.0236, 0.6118, 0.8285], ["O", "4e", 0.1111, 0.6251, 0.4929], ["O", "4e", 0.2208, 0.1521, 0.4161], ["O", "4e", 0.3902, 0.6845, 0.9567], ["O", "4e", 0.382, 0.1188, 0.1275]], "relaxed_in": "r²SCAN+U (U = 3 eV on Cu)", "starting_structure": "a calculated one from the Open Quantum Materials Database"}, "ground_state": {"method": "r²SCAN+U", "program": "our DFT code", "energy_above_hull_meV_per_atom": 0, "magnetic_order": "antiferromagnetic"}, "notes_on_the_results": {"notes": ["The remaining notes are on the crystal's structure and ground state.", "The electrons with a U may settle in several states, and this is the lowest that a search found in this cell."]}, "run_times": {"this_property": ["Our DFT code, r²SCAN+U single point with density of states (32 atoms, 48 k-points, 504-point k-mesh for the density of states, spin-polarised): 15 min on 16 vCPUs (Intel Xeon)."]}}